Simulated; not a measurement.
{"formula": "Pd2AuSe3", "space_group": "P-3m1", "property": "optical response and colour of a metal", "method": {"name": "r²SCAN", "program": "dft", "known_error": "In our tests on 21 metals, its reflectance near 633 nm missed the measured one by 4 percentage points in the median, but by 19 to 28 in copper, TiN and AuAl₂, and in an earlier test by 38 in VN."}, "notes": ["The spectrum is that of independent particles, without local fields or spin–orbit coupling. The free electrons' damping isn't calculated, but taken as 0.1 eV. The transitions between bands are smeared by 0.1 eV, and their lifetimes, which would smooth peaks and dips, are left out.", "A reflectance is a flat surface's at normal incidence, and the colour is that of its mirror reflection in daylight. They and ε are means over polarisations. The film is free-standing and has that mean ε, and the sunlight is AM1.5G. The sphere is far smaller than the wavelength, and a value for a range is a mean over photon energy.", "The lowest plasmon is taken as the first energy at which ε₁ rises through zero with an ε₂ under 2, or under 5 if that zero is sharp. The strongest peak of energy loss can lie far higher. Over 8 eV ε₁ often grazes zero, so the plasmon can be many eV wide, and another zero could have counted. Its energy hasn't been tested against measurement."], "values": {"unscreened_plasma_energy_of_free_electrons_eV": 2.97, "least_unscreened_plasma_energy_over_polarisations_eV": 2.19, "polarisation_of_plasmon_and_onset": "across c", "lowest_plasmon_eV": 18.22, "interband_onset_eV": null, "reflectance_percent": {"450 nm": 62, "550 nm": 62, "633 nm": 62, "650 nm": 61}, "permittivity_at_633_nm": {"ε1": -2.2, "ε2": 31}, "interband_ε2": {"0.5 eV": 35, "0.75 eV": 33, "1 eV": 27, "1.25 eV": 28, "1.5 eV": 32, "2 eV": 29, "3 eV": 11, "5 eV": 4.5}, "plasmonic_quality_−ε1/ε2_at_633_nm": 0.07, "colour_CIELAB": {"L*": 83, "a*": 0, "b*": 0, "C*": 0}, "sunlight_absorbed_by_an_opaque_piece_percent": 40, "daylight_through_a_10_nm_film_percent": 17, "width_of_hyperbolic_range_eV": 0.0, "absorption_of_a_small_sphere_in_water_um2_per_um3": {"400 to 700 nm": 14, "700 to 1350 nm": 4.1}, "mean_interband_ε2_from_800_to_2500_nm": 31}, "structure": {"cell": {"a": 7.407, "c": 5.052}, "sites": [["Pd", "1a", 0, 0, 0], ["Pd", "3e", 0.5, 0, 0], ["Au", "2d", "1/3", "2/3", 0.3569], ["Se", "6i", 0.1756, 0.8244, 0.7467]], "relaxed_in": "r²SCAN", "starting_structure": "a calculated one from the Alexandria database"}, "ground_state": {"method": "r²SCAN", "program": "dft", "energy_above_hull_meV_per_atom": 47, "magnetic_order": "none"}, "notes_on_the_results": {"notes": ["The free electrons' plasma energy is 2.97 eV (3.3 across c and 2.2 along c). The plasmon is given for light polarised across c, where the crystal conducts best. That polarisation's ε₁ first rises through zero at 0.95 eV, but with an ε₂ of 29 that is too damped to count as a plasmon. The lowest zero that is sharp, or has little loss, is the plasmon at 18.22 eV.", "For light polarised across c, the ε₂ of the transitions between bands is already over 1 at 0.3 eV, the lowest energy that is looked at, so no onset is given. A clear window, in which it stays under 1 just above the plasmon, is looked for only where the plasmon lies under 5 eV.", "Between 0.5 and 5 eV, a small sphere of it in water absorbs with its most prominent peak at 4.40 eV, where its cross-section for each volume is 91 μm² per μm³ and ε is −1.7 + 4.1i for the polarisation that absorbs most. The sphere's plasmon needs ε₁ near −3.5 and a small ε₂.", "From 5.27 eV to 5.88 eV, ε₁ is negative for one polarisation and positive for another, and that is the widest of several such stretches. But to count as hyperbolic it has to be larger in size than ε₂ in both, and no such range is 0.05 eV wide. Within that stretch it comes nearest at 5.48 eV, where ε is 0.80 + 4.7i across c and −0.66 + 4.9i along c."]}, "run_times": {"this_property": ["r²SCAN single point with independent-particle optics (12 atoms, 252 k-points, 63-point k-mesh for the optics, 193 bands, k·p interpolation between the k-points): 3.0 min on 4 vCPUs (Intel Xeon)."]}}